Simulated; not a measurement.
{"material": "amorphous SiO₂/largely crystalline HfO₂ with an oxide layer of 50% Ca and 50% Po", "family": "dipole layers between amorphous silica and largely crystalline hafnia", "design": {"dopant": "Ca", "codopant": "Po", "share": 50}, "added_cations_1e14_per_cm2": {"Ca": 3.63, "Po": 3.63}, "method": "Learned potentials made this structure. NEP89 quenched the two films, and PET-MAD relaxed them, and then, with every mass set to 25 u, melted the middle of the stack at 5000 K, held it at 3200 K for 4.5 ps, cooled it to 1400 K in 9 ps and then to 100 K, and relaxed it. r²SCAN at 500 eV (PAW, Γ point, dipole correction) then relaxed it for up to 12 steps, towards 0.12 eV/Å. Atoms tagged 0 stayed where the potentials put them, and those tagged 2 moved as one body. The undoped stacks' and crystalline oxides' values were calculated beforehand in the DFT code, with the same PAW files. A threshold shift is the vacuum step of a blank, which is the same stack with a layer of HfO₂, less this stack's.", "check_against_measurements": "This method missed its check: for six elements, differences between mean shifts were 0.32 V off, where 0.25 was allowed and predicting no change gives 0.44. That supports a large change's direction, and not its size. The other quantities are unchecked. No measured shift was compared for Ca. No measured shift was compared for Po.", "limits": "There is no silicon channel, gate metal or fixed charge, and the layer was put at the interface by hand. The potentials have no explicit long-range electrostatics. PET-MAD's energies favour large dipoles more than r²SCAN's do, so it probably exaggerates differences between layers. The slab's free faces can set its gap. The melt's height is fixed by an assumed volume for each oxide, which the added thickness mostly repeats.", "note": "This is one small glass. Its step scatters from glass to glass by 0.6 to 1.2 V, depending on the layer, so only the mean of many is a prediction. A state's shares are as the DFT code divides it among the atoms, and another division would give other shares.", "zero_of_the_shifts": "The blank only adds HfO₂ to HfO₂, which should shift nothing, yet its vacuum step lies 0.26 ± 0.05 V from that of the stack with no layer, for an unknown cause. So the zero of these shifts is unsure by about that much, and those from the blank were mostly more negative than the measured ones.", "threshold_shift_of_all_cells_V": {"mean": -0.968, "standard_error": 0.074, "cells": 127, "mean_from_the_stack_with_no_layer": -0.707}, "r2SCAN": {"vacuum_step_hafnia_less_silica_eV": -0.262, "slab_gap_eV": 3.572, "highest_filled_state_shares": {"Si": 0.02, "O": 0.92, "Hf": 0.01, "Ca": 0.01, "Po": 0.05}, "lowest_empty_state_shares": {"Si": 0.01, "O": 0.48, "Hf": 0.07, "Ca": 0.01, "Po": 0.43}, "threshold_shift_V": -1.266, "largest_force_left_eV_per_angstrom": 0.259, "dopants": {"Ca": {"effective_coordination_number": 5.4, "oxygen_bond_angstrom": 2.353, "share_of_its_oxygens_on_Si": 0.3, "share_of_its_oxygens_on_Hf": 0.74}, "Po": {"effective_coordination_number": 3.8, "oxygen_bond_angstrom": 2.103, "share_of_its_oxygens_on_Si": 0.31, "share_of_its_oxygens_on_Hf": 0.62}}, "Si_O_Si_bridges": 43, "oxygens_on_one_Si": 10, "O_O_bonds": 0}, "structure_from_the_learned_potentials": {"cell_angstrom": [10.5, 10.5, 29.0], "elements": "Si O O O O O O O O O Si O Si O O Si Si Si O O O O Si O O O O O Si O O Si O O O Si Si O O O O O O O O Si O Si O O Si Si Si O Si Si Si Si O O Si O O Si O O O Si O O Si O O O Hf Hf Hf O O Hf Hf O O O O Hf O O O Hf O O Hf O O O Hf O O Hf Hf Hf O Hf O O O O Hf O Hf O O O Hf Hf O O O O Hf O Hf O Hf O O O O Hf O O O O O O O Hf O O O O Hf Hf O Ca Po O Po O Ca O Ca Po O O O O Po O O Ca O O", "tags": "10111111100010110000100100100100111111000100100010111111100011001100011121121111111122221112121212122121122122222111212221212212122211211121122211111111111111111111", "positions_angstrom": [[6.649, 4.336, 11.535], [1.604, 3.578, 8.539], [8.956, 1.424, 9.801], [2.485, 3.986, 10.898], [3.032, 9.454, 14.751], [8.425, 9.512, 9.592], [6.564, 3.421, 15.012], [6.184, 4.664, 9.981], [4.234, 1.086, 10.446], [5.848, 6.997, 8.902], [1.526, 3.075, 7.006], [8.261, 9.441, 5.275], [10.226, 1.041, 10.76], [1.726, 1.472, 6.94], [9.777, 7.522, 11.451], [0.492, 6.653, 10.706], [8.939, 3.014, 5.921], [4.393, 4.19, 6.948], [9.164, 0.213, 7.398], [5.529, 4.785, 5.889], [3.796, 1.728, 13.123], [5.599, 0.946, 6.103], [9.341, 0.075, 5.78], [9.091, 3.416, 14.482], [7.541, 5.536, 7.459], [2.897, 3.779, 6.342], [0.568, 10.388, 10.0], [0.413, 10.182, 5.518], [8.28, 0.438, 8.718], [1.708, 6.362, 11.761], [4.138, 5.215, 8.181], [7.196, 8.347, 5.907], [0.196, 5.139, 10.16], [0.499, 2.456, 10.783], [7.54, 8.661, 11.834], [0.188, 9.914, 13.386], [1.448, 9.215, 9.351], [4.077, 6.043, 10.733], [1.435, 9.415, 7.758], [3.192, 10.084, 5.87], [8.231, 4.339, 5.218], [9.884, 0.393, 12.241], [5.116, 2.912, 7.644], [6.744, 0.899, 8.433], [8.298, 6.924, 9.7], [7.1, 5.345, 5.899], [7.702, 2.66, 6.944], [7.386, 6.855, 8.403], [5.432, 9.256, 10.462], [7.171, 6.848, 5.219], [1.118, 3.765, 10.07], [5.038, 5.7, 9.466], [5.507, 8.449, 14.765], [8.011, 3.466, 11.775], [4.288, 10.12, 9.705], [8.538, 8.258, 10.591], [4.812, 1.648, 11.887], [1.708, 10.411, 6.502], [7.702, 8.119, 7.436], [9.097, 1.572, 5.129], [2.997, 5.28, 11.687], [0.786, 0.405, 14.513], [4.488, 10.1, 8.099], [6.295, 1.896, 7.242], [0.913, 7.691, 9.543], [1.381, 9.176, 12.549], [5.653, 8.899, 5.925], [4.717, 10.113, 6.49], [10.487, 3.394, 6.432], [2.924, 9.309, 9.974], [6.084, 9.438, 11.92], [5.452, 9.886, 15.577], [4.729, 6.05, 23.871], [1.106, 5.924, 20.258], [3.629, 3.334, 14.495], [6.168, 9.553, 22.344], [10.414, 3.548, 18.81], [1.944, 2.626, 15.128], [1.601, 4.372, 18.082], [10.101, 10.118, 18.581], [4.928, 7.768, 19.533], [10.087, 1.614, 18.339], [3.411, 6.414, 19.105], [6.194, 6.142, 20.213], [2.288, 6.052, 23.82], [0.918, 2.552, 22.339], [9.98, 9.551, 23.87], [5.053, 0.802, 22.053], [8.256, 0.751, 15.076], [10.475, 7.734, 15.929], [6.806, 4.226, 17.596], [10.302, 7.802, 22.056], [2.601, 0.665, 15.535], [5.054, 7.801, 22.057], [5.912, 9.466, 20.283], [10.304, 4.302, 22.055], [8.173, 4.521, 16.007], [2.288, 2.552, 23.812], [9.888, 9.531, 16.699], [8.834, 4.3, 23.448], [6.171, 2.551, 22.349], [6.982, 4.384, 19.623], [9.98, 6.051, 23.87], [5.193, 2.852, 17.267], [8.236, 10.048, 19.148], [5.054, 4.3, 22.056], [2.329, 0.799, 21.857], [4.232, 4.281, 16.146], [0.919, 6.052, 22.344], [2.288, 9.555, 23.817], [3.581, 4.299, 23.445], [7.539, 2.554, 23.826], [7.582, 4.297, 21.864], [7.081, 8.129, 14.959], [2.686, 4.499, 19.707], [1.494, 7.657, 19.334], [7.581, 0.807, 21.864], [4.72, 0.964, 18.597], [7.58, 7.801, 21.863], [4.729, 9.551, 23.868], [3.582, 0.8, 23.442], [6.53, 2.533, 20.213], [6.168, 6.05, 22.346], [1.439, 7.475, 17.345], [3.583, 7.8, 23.446], [7.538, 9.555, 23.817], [6.125, 7.895, 18.102], [2.331, 4.303, 21.858], [10.045, 8.007, 18.938], [8.833, 7.801, 23.447], [9.982, 2.55, 23.868], [10.302, 0.801, 22.052], [1.948, 0.333, 17.427], [4.369, 3.673, 18.934], [4.729, 2.549, 23.871], [6.84, 1.347, 17.513], [5.287, 8.717, 13.119], [6.604, 0.683, 19.466], [7.539, 6.052, 23.819], [1.512, 6.994, 14.8], [9.624, 3.774, 16.958], [2.331, 7.801, 21.862], [0.918, 9.552, 22.343], [8.834, 0.801, 23.447], [6.729, 5.614, 12.47], [3.15, 6.178, 16.644], [2.77, 7.91, 13.509], [1.014, 9.685, 20.06], [7.628, 2.332, 13.599], [6.062, 0.549, 12.198], [8.022, 7.741, 19.594], [8.865, 4.673, 19.449], [10.214, 1.894, 15.864], [7.358, 9.989, 16.372], [4.274, 1.754, 15.835], [9.87, 8.701, 14.124], [4.431, 7.311, 15.102], [9.051, 6.311, 15.663], [2.825, 0.526, 19.342], [3.298, 9.018, 19.223], [3.394, 4.928, 13.189], [8.248, 6.978, 13.443], [5.494, 3.132, 11.907], [1.283, 2.853, 20.189]]}, "structure_after_r2SCAN": {"cell_angstrom": [10.5, 10.5, 29.0], "elements": "Si O O O O O O O O O Si O Si O O Si Si Si O O O O Si O O O O O Si O O Si O O O Si Si O O O O O O O O Si O Si O O Si Si Si O Si Si Si Si O O Si O O Si O O O Si O O Si O O O Hf Hf Hf O O Hf Hf O O O O Hf O O O Hf O O Hf O O O Hf O O Hf Hf Hf O Hf O O O O Hf O Hf O O O Hf Hf O O O O Hf O Hf O Hf O O O O Hf O O O O O O O Hf O O O O Hf Hf O Ca Po O Po O Ca O Ca Po O O O O Po O O Ca O O", "tags": "10111111100010110000100100100100111111000100100010111111100011001100011121121111111122221112121212122121122122222111212221212212122211211121122211111111111111111111", "positions_angstrom": [[6.688, 4.501, 11.568], [1.604, 3.578, 8.539], [8.952, 1.462, 9.768], [2.502, 4.116, 10.914], [3.094, 9.595, 14.72], [8.452, 9.521, 9.562], [6.75, 3.732, 14.824], [6.038, 4.697, 10.066], [4.383, 1.219, 10.447], [5.848, 6.997, 8.902], [1.526, 3.075, 7.006], [8.261, 9.441, 5.275], [10.253, 1.154, 10.708], [1.726, 1.472, 6.94], [9.802, 7.602, 11.432], [0.532, 6.749, 10.716], [8.939, 3.014, 5.921], [4.393, 4.19, 6.948], [9.164, 0.213, 7.398], [5.529, 4.785, 5.889], [4.031, 1.584, 13.182], [5.599, 0.946, 6.103], [9.341, 0.075, 5.78], [9.31, 3.766, 14.264], [7.541, 5.536, 7.459], [2.897, 3.779, 6.342], [0.602, 10.532, 9.92], [0.413, 10.182, 5.518], [8.28, 0.438, 8.718], [1.681, 6.457, 11.824], [4.138, 5.215, 8.181], [7.196, 8.347, 5.907], [0.252, 5.259, 10.106], [0.479, 2.592, 10.77], [7.6, 8.738, 11.812], [0.396, 10.151, 13.314], [1.498, 9.325, 9.365], [3.972, 6.248, 10.633], [1.435, 9.415, 7.758], [3.192, 10.084, 5.87], [8.231, 4.339, 5.218], [9.955, 0.535, 12.192], [5.116, 2.912, 7.644], [6.744, 0.899, 8.433], [8.302, 6.934, 9.699], [7.1, 5.345, 5.899], [7.702, 2.66, 6.944], [7.386, 6.855, 8.403], [5.499, 9.361, 10.438], [7.171, 6.848, 5.219], [1.146, 3.87, 10.061], [4.977, 5.76, 9.464], [5.624, 8.745, 14.718], [8.016, 3.595, 11.594], [4.351, 10.236, 9.708], [8.556, 8.281, 10.567], [4.986, 1.706, 11.912], [1.708, 10.411, 6.502], [7.702, 8.119, 7.436], [9.097, 1.572, 5.129], [2.994, 5.452, 11.665], [1.097, 0.754, 14.268], [4.488, 10.1, 8.099], [6.295, 1.896, 7.242], [0.994, 7.802, 9.594], [1.508, 9.326, 12.446], [5.653, 8.899, 5.925], [4.717, 10.113, 6.49], [10.487, 3.394, 6.432], [2.959, 9.495, 10.006], [6.199, 9.587, 11.867], [5.559, 10.195, 15.508], [5.051, 6.587, 23.654], [1.409, 6.466, 20.04], [4.22, 3.663, 14.333], [6.49, 10.09, 22.127], [10.762, 4.024, 18.561], [2.441, 2.973, 14.834], [1.899, 4.926, 17.86], [10.391, 10.6, 18.363], [5.28, 8.298, 19.267], [10.56, 2.06, 18.121], [3.744, 6.926, 18.927], [6.552, 6.685, 19.967], [2.609, 6.589, 23.603], [1.239, 3.089, 22.122], [10.302, 10.088, 23.654], [5.375, 1.34, 21.836], [8.481, 1.12, 14.968], [10.692, 8.142, 16.015], [7.123, 4.609, 17.437], [10.624, 8.339, 21.839], [3.077, 1.002, 15.142], [5.376, 8.338, 21.84], [6.233, 9.963, 20.076], [10.625, 4.84, 21.838], [8.44, 4.847, 15.852], [2.609, 3.089, 23.595], [10.089, 10.048, 16.491], [9.156, 4.837, 23.231], [6.493, 3.088, 22.132], [7.358, 4.906, 19.455], [10.302, 6.588, 23.654], [5.5, 3.245, 17.166], [8.576, 10.527, 19.008], [5.375, 4.837, 21.84], [2.651, 1.336, 21.64], [4.558, 4.645, 15.99], [1.24, 6.59, 22.128], [2.609, 10.092, 23.6], [3.903, 4.836, 23.228], [7.86, 3.091, 23.61], [7.903, 4.834, 21.647], [7.229, 8.513, 14.835], [2.981, 5.025, 19.539], [1.858, 8.176, 19.118], [7.903, 1.344, 21.647], [5.035, 1.487, 18.512], [7.902, 8.338, 21.646], [5.05, 10.088, 23.651], [3.903, 1.337, 23.225], [6.851, 3.07, 19.992], [6.49, 6.587, 22.13], [1.901, 8.056, 17.141], [3.904, 8.337, 23.229], [7.86, 10.092, 23.6], [6.525, 8.482, 17.864], [2.653, 4.84, 21.641], [10.355, 8.394, 18.448], [9.154, 8.338, 23.23], [10.304, 3.087, 23.651], [10.624, 1.338, 21.836], [2.412, 0.854, 17.107], [4.578, 4.142, 18.754], [5.051, 3.086, 23.654], [7.175, 1.727, 17.38], [5.33, 9.007, 13.077], [6.949, 1.184, 19.339], [7.86, 6.59, 23.602], [1.577, 7.185, 14.761], [9.943, 4.134, 16.724], [2.652, 8.338, 21.645], [1.24, 10.089, 22.126], [9.156, 1.338, 23.23], [6.851, 5.789, 12.475], [3.27, 6.404, 16.475], [2.856, 8.077, 13.498], [1.263, 10.117, 19.835], [7.863, 2.574, 13.528], [6.325, 0.707, 12.07], [8.404, 8.222, 19.43], [9.227, 5.163, 19.207], [10.7, 2.326, 15.58], [7.542, 10.328, 16.249], [4.71, 2.116, 15.712], [10.079, 8.992, 14.13], [4.626, 7.545, 15.04], [9.236, 6.682, 15.682], [3.103, 1.029, 19.039], [3.631, 9.541, 19.042], [3.572, 5.217, 13.116], [8.458, 7.267, 13.484], [5.51, 3.274, 12.152], [1.613, 3.384, 19.964]]}, "run_times": ["melt and quench of 2 cells with the learned potential PET-MAD, 64 runs (164 atoms): 1,978 to 8,835 s each on 4 vCPUs (AMD EPYC, Intel Xeon).", "r²SCAN relaxation, 127 runs (164 atoms): 495 to 2,556 s each on 16 vCPUs (AMD EPYC, Intel Xeon).", "HSE06 single point, 4 runs (164 atoms): 1,406 to 2,789 s each on 16 vCPUs (Intel Xeon)."]}